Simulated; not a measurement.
{"formula": "Rb2Cr2O(AsO4)2", "space_group": "Pnma", "property": "electric field gradients and quadrupole couplings", "method": {"name": "r²SCAN+U (U = 1 eV on Cr)", "program": "dft", "known_error": "In our tests on 74 crystals, none a known magnet or with a U, 83 quadrupole couplings lay typically 10% from the measured ones, but small ones can be far off, and in four salts with nearly degenerate d orbitals Fe's Mössbauer splittings were mostly 1.6 to 3 times too large."}, "notes": ["The gradients are for atoms at rest. Vzz is the tensor's principal value of largest size. A coupling is the size of eQVzz/h, for the isotope's tabulated quadrupole moment Q (Stone, IAEA, INDC(NDS)-0833, 2021). A site's number counts its element's sites in the structure's order.", "The gradients are those of the magnetic state, whose order, uneven filling of the orbitals or slight distortion can give a site a gradient or an asymmetry that the structure's symmetry forbids. Where it makes a site's atoms differ, the largest is given. An NQR line leaves out the hyperfine field of that order, which would split it.", "The remaining notes are on the crystal's structure and ground state.", "In our tests on oxides, the gap in r²SCAN with a U missed measured ones by 0.5 eV on average, and was about as often too wide as too narrow.", "r²SCAN+U can choose the wrong magnetic order, or give one to a crystal that really has none."], "caution": "Some of these results are doubtful; see the notes after them.", "structure": {"cell": {"a": 8.582, "b": 5.678, "c": 18.519}, "sites": [["Rb", "4c", 0.0358, 0.25, 0.2303], ["Rb", "4c", 0.1024, 0.25, 0.6377], ["Cr", "4a", 0, 0, 0], ["Cr", "4c", 0.2229, 0.25, 0.4416], ["As", "4c", 0.1806, 0.25, 0.8601], ["As", "4c", 0.3241, 0.25, 0.0536], ["O", "4c", 0.0055, 0.25, 0.478], ["O", "4c", 0.0366, 0.25, 0.9267], ["O", "4c", 0.0882, 0.25, 0.7821], ["O", "4c", 0.3122, 0.25, 0.1427], ["O", "4c", 0.4465, 0.25, 0.4335], ["O", "8d", 0.2033, 0.5075, 0.3694], ["O", "8d", 0.2293, 0.0038, 0.0198]], "relaxed_in": "r²SCAN+U (U = 1 eV on Cr)", "starting_structure": "a calculated one from the Materials Project"}, "values": {"sites": {"Rb1": {"Vzz_1e21_V_per_m2": -2.95, "asymmetry": 0.81, "isotope": "87Rb", "quadrupole_coupling_size_MHz": 9.51, "highest_NQR_line_MHz": 5.25}, "Rb2": {"Vzz_1e21_V_per_m2": -2.85, "asymmetry": 0.7, "isotope": "87Rb", "quadrupole_coupling_size_MHz": 9.19, "highest_NQR_line_MHz": 4.95}, "Cr1": {"Vzz_1e21_V_per_m2": -6.43, "asymmetry": 0.19, "isotope": "53Cr", "quadrupole_coupling_size_MHz": 23.3, "highest_NQR_line_MHz": 11.7}, "Cr2": {"Vzz_1e21_V_per_m2": -5.21, "asymmetry": 0.17, "isotope": "53Cr", "quadrupole_coupling_size_MHz": 18.9, "highest_NQR_line_MHz": 9.49}, "As1": {"Vzz_1e21_V_per_m2": -9.87, "asymmetry": 0.86, "Vzz_axis": "towards a neighbouring O", "isotope": "75As", "quadrupole_coupling_size_MHz": 74.2, "highest_NQR_line_MHz": 41.5}, "As2": {"Vzz_1e21_V_per_m2": -8.82, "asymmetry": 0.77, "Vzz_axis": "at 19° to its shortest bond (to O)", "isotope": "75As", "quadrupole_coupling_size_MHz": 66.3, "highest_NQR_line_MHz": 36.3}, "O1": {"Vzz_1e21_V_per_m2": 13.8, "asymmetry": 0.25, "isotope": "17O", "quadrupole_coupling_size_MHz": 8.52, "highest_NQR_line_MHz": 2.52}, "O2": {"Vzz_1e21_V_per_m2": 12.0, "asymmetry": 0.52, "isotope": "17O", "quadrupole_coupling_size_MHz": 7.43, "highest_NQR_line_MHz": 2.13}, "O3": {"Vzz_1e21_V_per_m2": 13.4, "asymmetry": 0.01, "isotope": "17O", "quadrupole_coupling_size_MHz": 8.3, "highest_NQR_line_MHz": 2.49}, "O4": {"Vzz_1e21_V_per_m2": 14.0, "asymmetry": 0.04, "isotope": "17O", "quadrupole_coupling_size_MHz": 8.69, "highest_NQR_line_MHz": 2.61}, "O5": {"Vzz_1e21_V_per_m2": 2.5, "asymmetry": 0.9, "isotope": "17O", "quadrupole_coupling_size_MHz": 1.54, "highest_NQR_line_MHz": 0.415}, "O6": {"Vzz_1e21_V_per_m2": 13.5, "asymmetry": 0.41, "isotope": "17O", "quadrupole_coupling_size_MHz": 8.34, "highest_NQR_line_MHz": 2.42}, "O7": {"Vzz_1e21_V_per_m2": 12.5, "asymmetry": 0.53, "isotope": "17O", "quadrupole_coupling_size_MHz": 7.73, "highest_NQR_line_MHz": 2.21}}}, "ground_state": {"method": "r²SCAN+U", "program": "dft", "energy_above_hull_meV_per_atom": 0, "magnetic_order": "ferrimagnetic", "kind_of_order_is_decided_in_this_method": false}, "notes_on_the_results": {"notes": ["By Löwdin's projections, As1's p orbital along the axis of Vzz holds 0.68 electrons, and the two across it 0.67 each on average; As2's p orbital along the axis of Vzz holds 0.66 electrons, and the two across it 0.69 each on average. These counts move charge from anions to cations, so they compare only between sites with like neighbours, and to about 0.03 electron. In our tests an imbalance of under 0.2 electron followed the gradient poorly.", "Where the asymmetry is near 1, Vzz's sign and axis say little.", "The remaining notes are on the crystal's structure and ground state.", "The magnetic order is undecided, since the lowest states are too close to rank with confidence.", "In rougher runs, whose k-points may differ, another magnetic order lies only 1.1 meV per Cr above the one that is given, and has a gap in r²SCAN+U that is about 0.4 eV wider.", "In its magnetic order, a distortion shifts atoms by up to 0.01 Å, which is averaged out in the structure that is given."]}, "run_times": {"this_property": ["r²SCAN+U single point with electric field gradients (60 atoms, 48 k-points, spin-polarised): 7.4 min on 16 vCPUs (Intel Xeon).", "r²SCAN+U single point (60 atoms, 48 k-points, spin-polarised): 8.5 min on 16 vCPUs (AMD EPYC).", "Together these used 4.2 vCPU-hours."]}}